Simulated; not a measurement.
{"formula": "Ag4SnTe5", "space_group": "I4/m", "property": "plasma frequency and Fermi velocity", "method": {"name": "r²SCAN+rVV10", "program": "The DFT code and BoltzTraP2 26.3.1", "known_error": "In our tests on 28 metals, its plasma frequencies missed the measured ones by 13% in the median and were mostly too high, most of all in the magnets Fe and FeSn, at 1.7 and 2.6 times the measured."}, "notes": ["BoltzTraP2 interpolated the bands from 2547 irreducible k-points. The sums over the Fermi surface are at 300 K, without spin–orbit coupling. The plasma frequency is Drude's, unscreened. All electrons are taken to have one mean free path λ, which isn't calculated. Correlations that make electrons heavier are left out."], "values": {"plasma_frequency_eV": 4.53, "rms_fermi_velocity_1e5_m_per_s": 6.25, "resistivity_times_mean_free_path_1e-16_ohm_m2": 15.7, "lowest_plasma_frequency_eV": 4.24, "highest_plasma_frequency_eV": 5.06, "resistivity_times_mean_free_path_along_best_axis_1e-16_ohm_m2": 12.6, "resistivity_times_mean_free_path_along_worst_axis_1e-16_ohm_m2": 17.8}, "structure": {"cell": {"a": 9.3, "c": 5.868}, "sites": [["Ag", "8h", 0.2046, 0.3926, 0], ["Sn", "2a", 0, 0, 0], ["Te", "2b", 0, 0, 0.5], ["Te", "8h", 0.0953, 0.693, 0]], "relaxed_in": "r²SCAN+rVV10", "starting_structure": "a calculated one from the Alexandria database"}, "ground_state": {"method": "r²SCAN+rVV10", "program": "dft", "energy_above_hull_meV_per_atom": 37, "magnetic_order": "none"}, "notes_on_the_results": {"notes": ["The plasma frequency is 4.24 eV in the ab plane and 5.06 along c, with a root mean square of 4.53. On their own k-mesh, these sums have 0.51 states per eV and atom at the Fermi level.", "The resistivity times λ is 17.8 × 10⁻¹⁶ Ω m² in the ab plane and 12.6 along c, with a harmonic mean of 15.7."]}, "run_times": {"this_property": ["r²SCAN+rVV10 single point with band energies, 11 runs (10 atoms, 180 k-points): from 8 s (bands at 50 k-points) to 34 s (bands at 849 k-points) on 16 vCPUs (AMD EPYC), summing to 4.4 min.", "BoltzTraP2, band interpolation and Boltzmann transport, 5 runs (10 atoms, 5 bands): from 4 s (50 irreducible k-points) to 44 s (2,547 irreducible k-points) on 4 vCPUs (AMD EPYC), summing to 65 s.", "Together these used 74 vCPU-minutes."]}}